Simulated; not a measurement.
{"formula": "GdMgCuAs2", "space_group": "P3m1", "property": "magnetocrystalline anisotropy and orbital moments", "method": {"name": "r²SCAN with spin–orbit coupling, in the projected form, by second variation, and then self-consistently", "program": "dft", "known_error": "On insulators of Gd and Eu in our tests, the results that passed our checks missed the measured anisotropy by up to 0.4 meV for each such atom. r²SCAN has no unique form for spins that can tilt. On 60 random magnets with small cells, in the DFT code but with older PAW data and coarser k-meshes, the spin–orbit part in its multicollinear form, which we trust less, differed from the projected form's by a median of 21%, and had the other sign for 6."}, "notes": ["These values belong to the calculated collinear order, which may well not be the real one, and another order would have others.", "A half-filled f shell has next to no orbital moment, so its own anisotropy is small. In our tests on gadolinium and on compounds of it and of europium, the results that passed our checks missed the measured anisotropy by up to 0.4 meV for each such atom in insulators, in r²SCAN, and by up to 1.8 in metals, in PBEsol.", "The anisotropy is for 0 K, and includes the dipolar energy. We haven't tested the orbital moments against measurements.", "The remaining notes are on the crystal's structure and ground state.", "r²SCAN can choose the wrong magnetic order, or give one to a crystal that really has none."], "caution": "The crystal's structure or ground state is in some doubt; see the notes after the results.", "values": {"anisotropy_constant_MJ_per_m3": 0.024, "anisotropy_energy_meV_per_magnetic_atom": 0.016, "easy_axis": "a", "hard_axis": "[0.50 1 −0.02]", "direction_is_clear_of_the_known_error": false, "orbital_moments_μB": {"spins along a": {"Gd": 0.021}, "spins along [0.03 0.06 1]": {"Gd": 0.02}}}, "structure": {"cell": {"a": 4.174, "c": 6.907}, "sites": [["Gd", "1a", 0, 0, 0], ["Mg", "1b", "1/3", "2/3", 0.4006], ["Cu", "1c", "2/3", "1/3", 0.6673], ["As", "1b", "1/3", "2/3", 0.7696], ["As", "1c", "2/3", "1/3", 0.2617]], "relaxed_in": "r²SCAN", "starting_structure": "a calculated one, made by putting other elements into a structure from the Materials Project or the Crystallography Open Database and relaxing it with the learned potential PET-OMat"}, "ground_state": {"method": "r²SCAN", "program": "dft", "energy_above_hull_meV_per_atom": 10, "magnetic_order": "antiferromagnetic", "kind_of_order_is_decided_in_this_method": false}, "notes_on_the_results": {"notes": ["In the calculated order, spins are opposed in 2/3 of the Gd–Gd pairs at 4.17 Å. The real crystal's pattern can be another.", "Spin–orbit coupling is added to the collinear state by second variation, and then self-consistently. In r²SCAN the spin moments within atomic spheres are Gd ±7.00 μB. Without spin–orbit coupling, and on a rough k-mesh, the gap is about 0.6 eV. With the coupling, the narrowest in the self-consistent runs is 0.50 eV.", "The easiest direction comes out as a. Spins along [0.03 0.06 1] cost 0.0155 meV per magnetic atom more, and along [0.50 1 −0.02], the hardest, 0.2285. The barrier between the first two is K = 0.0239 MJ/m³, to within about 0.0057 from the k-points and their smearing. K is less than semilocal functionals can miss by for half-filled f shells, so which direction is easier isn't settled. The order has less symmetry than the crystal, and this is for the domain whose spins are reversed by the shortest step along [110] and kept by that along a.", "In meV per magnetic atom, the energy along [0.03 0.06 1] less that along a is made of −0.0235 from spin–orbit coupling in second variation, +0.0019 from making it self-consistent and +0.0371 from the dipolar fields between the atoms (without a sample's shape). Half the change in each element's spin–orbit energy is Gd −0.0240, Mg −0.0005, Cu +0.0221, As −0.0195. That splits what two elements cause together equally between them, and would add up to the first part if second order were exact.", "Orbital moments are means over a site's atoms, projected on orthogonalised (Löwdin) atomic orbitals, in second variation, and positive where parallel to the atom's spin.", "The dipolar part is summed over the spin density of the run without spin–orbit coupling. It leaves out each atom's field on itself, taking an atom to be all the points that lie nearest to it. With touching spheres as the atoms, it would be +0.0373 meV per magnetic atom, in place of +0.0371.", "In its projected form, r²SCAN sees the spin density only along the direction that is being tested, so a tilt of the spins away from that direction has no exchange field.", "The finest k-mesh has 512 points, with a smearing of 0.05 eV. The directions are compared by their free energies at that smearing. The PAW data and the cutoff, of 495 eV, are the defaults of the DFT code.", "The remaining notes are on the crystal's structure and ground state.", "The magnetic order is undecided, since the lowest states are too close to rank with confidence.", "The gap depends on the order: in r²SCAN and on the same k-points, another state, with a net moment of 7.0 μB per formula unit, has a gap that is 0.29 eV narrower.", "At its size, the gap in r²SCAN is typically 20 to 40% too narrow, by our tests, and can be under half the real one."]}, "run_times": {"this_property": ["r²SCAN single point (10 atoms, 64 k-points, spin-polarised): 16 s on 16 vCPUs (Intel Xeon).", "NumPy and SciPy, dipolar sum over the spin density: 4 s on 16 vCPUs (Intel Xeon).", "r²SCAN single point with force-theorem magnetic anisotropy, continued from the converged state, 2 runs (10 atoms, 64 k-points, spin-polarised): 44 s and 2.8 min (512-point k-mesh for the non-self-consistent bands) on 16 vCPUs (Intel Xeon).", "r²SCAN+SOC single point, 4 runs (10 atoms, 512 k-points, non-collinear): 2.4 to 3.0 min each on 16 vCPUs (Intel Xeon), summing to 11 min.", "Together these used 4.0 vCPU-hours."]}}